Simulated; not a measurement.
{"formula": "CuGaTe2", "space_group": "I-42d", "property": "the elastic constants, and the bulk, shear and Young's moduli", "method": {"name": "small strains, starting from the crystal as relaxed in SCAN", "program": "VASP 6.6.1", "run_in": "SCAN", "as_run": ["VASP strained the relaxed crystal, in SCAN."], "in_general": "The cell is strained slightly along each independent direction, its atoms are relaxed, and the elastic constants are read from the stresses, in the ground state's own method and magnetic order. The moduli are Hill's means for a dense polycrystal at 0 K. They say how a perfect crystal gives at first, and nothing of when it yields or breaks. Our DFT code, VASP or ABINIT gives the forces and stresses, and our own scripts fit the constants to them. Outside our DFT code they also relax the atoms, and they correct VASP's stress for its cutoff."}, "notes": ["VASP strained the relaxed crystal, in SCAN."], "structure": {"cell": {"a": 5.999, "c": 11.968}, "sites": [["Cu", "4a", 0, 0, 0], ["Ga", "4b", 0, 0, 0.5], ["Te", "8d", 0.2356, 0.25, 0.125]], "relaxed_in": "SCAN", "starting_structure": "a calculated one from the Materials Project"}, "values": {"bulk_modulus_in_GPa": 54, "shear_modulus_in_GPa": 29, "Young's_modulus_in_GPa": 74}, "notes_on_the_results": {"notes": ["Elastic constants in GPa (atoms relaxed under strains of about 1%, x along a and y in the plane of a and b): C₁₁ = 80.5, C₁₂ = 42.3, C₁₃ = 41.4, C₃₃ = 78.9, C₄₄ = 37.9, C₆₆ = 38.7.", "A polycrystal, by Hill's mean: bulk modulus 54.5 GPa, shear modulus 28.9 GPa, Young's modulus 73.7 GPa, Poisson's ratio 0.27."]}, "run_times": {"this_calculation": ["The learned potential PET-OMat, finite-difference Hessian to precondition DFT's relaxation, 4 runs (8 atoms): 7 to 8 s each on 4 vCPUs (AMD EPYC), summing to 29 s.", "VASP, SCAN relaxation in a fixed cell for the elastic constants, 4 runs (8 atoms, 245 k-points): from 21 min (4 steps) to 38 min (5 steps) on 16 vCPUs, summing to 1.7 h.", "Together these used 27 vCPU-hours."]}}